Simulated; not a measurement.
{"formula": "Ra3IrO6", "space_group": "C2/m", "property": "relaxed structure and formation energy", "method": {"name": "r²SCAN", "program": "dft", "known_error": "On oxides and halides in our tests, it missed measured formation enthalpies by 0.07 eV per atom and volumes by 1% on average."}, "notes": ["A learned potential took the relaxation's first steps, and DFT finished it. No distortion of lower symmetry was looked for, except any that an order of spins or orbitals brings, so the crystal may be unstable against one.", "The values with spin–orbit coupling rest on a further run, with no atom moved and the spins started along c. All the others leave it out.", "The hull is built from a list of measured and predicted phases of these elements, in the same method. Most of those were relaxed by a learned potential and then loosely by DFT, which in a few left the potential's cell as it was.", "In our tests the cohesive energies of 22 transition metals missed by 0.4 eV per atom on average, and a compound carries its elements' errors in proportion.", "A label such as Ra1 counts that element's sites, in the structure's order.", "The formation energy is relative to bcc Ra, fcc Ir and O₂ molecules.", "Our list of phases has no other structure of this formula, so none was compared.", "Nearly all the compounds of Ra from which the hull is built are copies of like elements' compounds, so a missing competing phase is likelier than usual.", "Radium has no stable isotope, so this crystal is radioactive.", "Its gap is called direct or indirect in the zone of the magnetic cell, which is twice as large as the crystal's primitive cell and folds its bands.", "With spin–orbit coupling a gap in r²SCAN is usually too narrow, so it needn't be nearer the real one than the gap without.", "The magnetic orders were compared without spin–orbit coupling, which is strong on Ir, and can change which is lowest.", "r²SCAN can choose the wrong magnetic order, or give one to a crystal that really has none."], "caution": "Some of these results are doubtful; see the notes after them.", "structure": {"cell": {"a": 10.723, "b": 6.188, "c": 6.48, "beta": 123.48}, "sites": [["Ra", "2a", 0, 0, 0], ["Ra", "4i", 0.2408, 0, 0.7281], ["Ir", "2d", 0, 0.5, 0.5], ["O", "4i", 0.2947, 0, 0.2165], ["O", "8j", 0.0492, 0.2787, 0.3439]], "relaxed_in": "r²SCAN", "before_relaxation": {"source": "a guess, made by putting other elements into another crystal's structure, with its cell estimated from like compounds, by learned potentials and a fit to DFT's volumes", "space_group": "C2/m", "cell": {"a": 10.646, "b": 6.18, "c": 6.424, "beta": 123.29}, "sites": [["Ra", "2a", 0, 0, 0], ["Ra", "4i", 0.2436, 0, 0.7314], ["Ir", "2d", 0, 0.5, 0.5], ["O", "4i", 0.2902, 0, 0.203], ["O", "8j", 0.0539, 0.2748, 0.3412]]}}, "values": {"formation_energy_eV_per_atom": -2.11, "energy_above_hull_meV_per_atom": 0, "cohesive_energy_eV_per_atom": 4.97, "band_gap_eV": 0.82, "gap_is_direct": false, "least_direct_gap_eV": 0.88, "density_g_per_cm3": 8.95, "volume_Å3_per_atom": 17.93, "magnetic_order": "antiferromagnetic", "kind_of_order_is_decided_in_this_method": true, "net_moment_μB_per_formula_unit": 0.0, "formation_energy_with_spin_orbit_eV_per_atom": -2.118, "band_gap_with_spin_orbit_eV": 0.71, "dimensions_of_bonding": 3, "is_polar": false, "nearest_neighbours_Å": {"Ir–O": 1.94, "Ra–O": 2.63}, "neighbours": {"Ra1": "6 O (4 at 2.63 and 2 at 2.66 Å) [RaO₆ octahedron, angles 82 to 98°]", "Ra2": "9 O at 2.78 to 3.36 Å [3 more O at 3.67 to 3.77 Å]", "Ir": "6 O at 1.94 Å [IrO₆ octahedron]", "O1": "1 Ir at 1.94 Å and 4 Ra (1 at 2.66, 1 at 2.89 and 2 at 3.16 Å)", "O2": "1 Ir at 1.94 Å and 4 Ra (3 at 2.63 to 2.88 and 1 at 3.36 Å)"}, "shortest_distances_of_other_pairs_Å": {"Ra–Ir": 3.77, "Ra–Ra": 3.85}, "lowest_mixture_of_other_formulas": [{"formula": "Ra2IrO5", "space_group": "Pnma", "share_of_atoms": 0.8, "formation_energy_eV_per_atom": -1.979, "structure_is_by_analogy": true}, {"formula": "RaO", "space_group": "Fm-3m", "share_of_atoms": 0.2, "formation_energy_eV_per_atom": -2.527, "structure_is_by_analogy": true}], "energy_above_that_mixture_meV_per_atom": -21}, "notes_on_the_results": {"notes": ["Through its 6 O, Ra1 shares faces with 2 Ra, edges with 6 Ra, and corners with 6 Ir. Through its 9 O, Ra2 shares faces with 2 Ra and 2 Ir, edges with 7 Ra and 1 Ir, and corners with 6 Ra and 1 Ir. Through its 6 O, Ir shares faces with 4 Ra, edges with 2 Ra, and corners with 8 Ra.", "The relaxed crystal is itself among the listed phases, one built by analogy with a form of Ba₃IrO₆.", "Without a U, the gap in r²SCAN of a compound with moments on an open d shell can be several times too narrow."]}, "run_times": {"relaxation_and_ground_state": ["The learned potential PET-MAD, first guess at the structure, which DFT may not use (10 atoms): 9 s on 4 vCPUs (Intel Xeon).", "r²SCAN single point, 7 runs (10 atoms): from 25 s (5×5×5 k-mesh, light settings) to 54 s (120 k-points, spin-polarised, light settings) on 4 vCPUs (Intel Xeon), summing to 4.0 min.", "r²SCAN single point, 7 runs (spin-polarised): from 10 s (20 atoms, 60 k-points, light settings) to 63 s (20 atoms, 120 k-points) on 16 vCPUs, summing to 3.1 min.", "r²SCAN relaxation (10 atoms, 5×5×5 k-mesh, spin-polarised, 7 steps): 44 s on 16 vCPUs (AMD EPYC).", "r²SCAN single point with band energies, 4 runs (20 atoms, spin-polarised): from 40 s (36 k-points, bands at 12 k-points) to 2.2 min (120 k-points, bands at 127 k-points) on 16 vCPUs (Intel Xeon), summing to 5.2 min.", "r²SCAN+SOC single point with band energies, 2 runs (20 atoms, 36 k-points): 5.3 min (bands at 12 k-points) and 21 min (with a search for the band edges over many further k-points) on 16 vCPUs (Intel Xeon).", "Together these used 9.7 vCPU-hours."]}}